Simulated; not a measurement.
{"formula": "Cs4CaMn3Cl12", "space_group": "Im-3m", "property": "band gap", "method": {"name": "HSE06, without phonons or spin–orbit coupling", "program": "dft"}, "notes": ["Excitations within a partly filled d shell can absorb light far below this gap.", "The remaining notes are on the crystal's structure and ground state.", "r²SCAN+U+rVV10 can choose the wrong magnetic order, or give one to a crystal that really has none."], "structure": {"cell": {"a": 10.316}, "sites": [["Cs", "8c", 0.25, 0.25, 0.25], ["Ca", "2a", 0, 0, 0], ["Mn", "6b", 0, 0.5, 0.5], ["Cl", "12d", 0.25, 0, 0.5], ["Cl", "12e", 0.2589, 0, 0]], "relaxed_in": "r²SCAN+U+rVV10 (U = 1.7 eV on Mn)", "starting_structure": "a calculated one from the Alexandria database"}, "values": {"band_gap_eV": 5.52, "gap_type": null, "least_direct_gap_eV": null, "sizes_of_the_largest_moments_within_atomic_spheres_μB": {"Mn": 4.46}}, "ground_state": {"method": "r²SCAN+U+rVV10", "program": "dft", "energy_above_hull_meV_per_atom": 4, "band_gap_eV": 4.72, "magnetic_order": "antiferromagnetic"}, "notes_on_the_results": {"notes": ["Whether the gap is direct is left open, since the calculated cell, of 40 atoms, is nearly 8 copies of a smaller one, whose bands it folds together."], "on_the_method": {"known_error": "We have no test on such salts of divalent manganese, and in our tests on ten ionic halides without moments, to which it gave 4 to 6 eV, HSE06 was 1.1 to 2.6 eV narrower than the measured band gap."}}, "run_times": {"this_property": ["HSE06 single point with band energies (40 atoms, 2×2×2 k-mesh, bands at 1 k-point, spin-polarised): 52 s on 32 vCPUs (Intel Xeon)."]}}